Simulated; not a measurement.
{"formula": "Ba3LaRu2O9", "space_group": "P6_3/mmc", "property": "altermagnetism and spin splitting", "method": {"name": "r²SCAN", "program": "dft", "known_error": "Its classing of a given order agreed with a second analysis for all 137 antiferromagnets in our tests, so it is as sure as the calculated order and structure."}, "notes": ["The remaining notes are on the crystal's structure and ground state.", "r²SCAN can choose the wrong magnetic order, or give one to a crystal that really has none."], "caution": "The crystal's structure or ground state is in some doubt; see the notes after the results.", "values": {"is_altermagnet": false, "largest_spin_moment_within_a_sphere_μB": 1.35, "best_other_order_less_best_altermagnet_meV_per_magnetic_atom": -109}, "measured": ["Measured: ordered moment 1.4 μB (6-layer polytype, for Ru, 1.6 K, neutron powder diffraction).", "Measured: ordered moment 1.3 μB (for Ru, at 1.5 K, by neutron powder diffraction, on a polycrystal).", "Measured: ordered moment 1.3 μB (6-layer polytype, for Ru, 1.5 K, neutron powder diffraction)."], "structure": {"cell": {"a": 5.959, "c": 15.134}, "sites": [["Ba", "2b", 0, 0, 0.25], ["Ba", "4f", "1/3", "2/3", 0.1121], ["La", "2a", 0, 0, 0], ["Ru", "4f", "1/3", "2/3", 0.6654], ["O", "6h", 0.5102, 0.0204, 0.25], ["O", "12k", 0.1777, 0.3554, 0.5965]], "relaxed_in": "r²SCAN", "starting_structure": "a calculated one from the Materials Project"}, "ground_state": {"method": "r²SCAN", "program": "dft", "energy_above_hull_meV_per_atom": 0, "magnetic_order": "antiferromagnetic"}, "notes_on_the_results": {"notes": ["In the calculated order, spins are parallel out to 2.56 Å, and opposed in 2/3 of the Ru–Ru pairs at 5.96 Å and in 2/3 at 6.07 Å. The real crystal's pattern can be another.", "It isn't an altermagnet, since a translation takes one spin's atoms to the other's, which makes the two spins' bands the same at every k-point. Of the orders that were searched, the best altermagnet lies 109 meV per Ru higher. That compares the best order of each sort on the structure and k-points of the search's rougher runs, and so leaves out what each gains by relaxing.", "The remaining notes are on the crystal's structure and ground state.", "Without a U, the gap in r²SCAN of a compound with moments on an open d shell can be several times too narrow.", "The ground state leaves out spin–orbit coupling, which is strong on Ru, and can change or remove the moments, and with them the order and any gap."]}}